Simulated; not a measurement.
{"formula": "SrAl2O4", "space_group": "C2", "property": "band gap under pressure", "method": {"name": "r²SCAN, from cells of slightly less and more volume with the shape and atoms relaxed, at 0 K", "program": "dft", "known_error": "In our tests of r²SCAN on nine mostly stiff crystals without moments, the gap's dE/d ln V was on average 1.0 eV from the measured one and its dE/dP 7 meV per GPa, though a soft crystal's error per GPa can be many times that."}, "notes": ["The remaining notes are on the crystal's structure and ground state.", "The gap in r²SCAN is typically 20 to 30% too narrow, by our tests."], "caution": "The crystal's structure or ground state is in some doubt; see the notes after the results.", "values": {"gap_slope_with_pressure_meV_per_GPa": 74.2, "gap_slope_with_log_volume_eV": -6.23, "least_direct_gap_slope_with_log_volume_eV": -6.13, "hydrostatic_bulk_modulus_GPa": 84.0}, "structure": {"cell": {"a": 8.974, "b": 5.069, "c": 8.502, "beta": 93.64}, "sites": [["Sr", "4c", 0.0126, 0, 0.2413], ["Al", "4c", 0.1659, 0.4799, 0.5529], ["Al", "4c", 0.1671, 0.5339, 0.9437], ["O", "2a", 0, 0.6722, 0], ["O", "2b", 0, 0.3044, 0.5], ["O", "4c", 0.1667, 0.6128, 0.7434], ["O", "4c", 0.1735, 0.1909, 0.9699], ["O", "4c", 0.1867, 0.7507, 0.4295]], "relaxed_in": "r²SCAN", "starting_structure": "a calculated one from the Materials Project"}, "ground_state": {"method": "r²SCAN", "program": "dft", "energy_above_hull_meV_per_atom": 15, "band_gap_eV": 4.87, "magnetic_order": "none"}, "notes_on_the_results": {"notes": ["With 2% less and more volume (steps of 0.02 in ln V), and the shape and atoms relaxed, the pressure changes by +1.73 and −1.63 GPa, which is a bulk modulus of 84.0 GPa. Each 1% of volume changes a by 0.30%, b by 0.33% and c by 0.37%, and the angles too.", "The r²SCAN gap changes by +126 meV when squeezed and by −124 meV when stretched, so dE/d ln V is −6.23 eV and dE/dP is 74.2 meV per GPa.", "The least direct gap changes by +123 meV when squeezed and by −122 meV when stretched, so its dE/d ln V is −6.13 eV and its dE/dP is 73.0 meV per GPa.", "The remaining notes are on the crystal's structure and ground state.", "The crystal lies 15 meV per atom above another structure of this formula, a measured one (COD 2002284) in space group P2_1."]}, "run_times": {"this_property": ["r²SCAN relaxation in a fixed cell, 7 runs (14 atoms, 243 k-points): from 14 s (2 steps) to 54 s (5 steps) on 16 vCPUs, summing to 3.0 min.", "r²SCAN single point with band energies, 3 runs (14 atoms, bands at 45 k-points): from 18 s (48 k-points) to 21 s (50 k-points) on 4 vCPUs (AMD EPYC), summing to 58 s.", "Together these used 51 vCPU-minutes."]}}